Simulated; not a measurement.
{"formula": "Hf6MnSn2", "space_group": "P-62m", "property": "Mössbauer parameters", "of": {"nucleus": "119Sn"}, "method": {"name": "r²SCAN", "program": "dft", "known_error": "In our tests its isomer shifts missed 27 measured ones by 0.12 mm/s on average, and its splittings were typically a quarter off, and too large for tin(II)."}, "notes": ["The parameters are for atoms at rest. Velocities are for the γ ray of 23.87 keV. The splitting has the sign of eQVzz, for the excited level's tabulated quadrupole moment Q of −132 mb (Stone, IAEA, INDC(NDS)-0833, 2021).", "The hyperfine field rests on the calculated magnetic order, leaves out its orbital and dipolar parts, and isn't given as a value. At Sb in Pd₂MnSb it was 15% too large (Phys. Rev. C 13, OSTI 7362589).", "The isomer shift is against CaSnO₃ or SnO₂, from the density at the nucleus by a straight line that is fitted to the measured shifts of 27 sites. How well it ranks similar crystals hasn't been tested.", "Spin–orbit coupling is left out, which can move the gradients at and beside Hf and Sn. In our tests it moved some heavy elements' by next to nothing, and Bi's in Bi₂Se₃ by over half.", "The gradients are those of the magnetic state, whose order, uneven filling of the orbitals or slight distortion can give a site a gradient or an asymmetry that the structure's symmetry forbids.", "The remaining notes are on the crystal's structure and ground state.", "r²SCAN can give a metal moments that are too large, or that the real one lacks, and can choose the wrong order."], "structure": {"cell": {"a": 7.721, "c": 3.68}, "sites": [["Hf", "3f", 0.3916, 0, 0], ["Hf", "3g", 0.7576, 0, 0.5], ["Mn", "1a", 0, 0, 0], ["Sn", "2d", "1/3", "2/3", 0.5]], "relaxed_in": "r²SCAN", "starting_structure": "a calculated one from the Open Quantum Materials Database"}, "values": {"sites": {"Sn": {"isomer_shift_mm_per_s": 1.63, "quadrupole_splitting_mm_per_s": -0.65, "Vzz_1e21_V_per_m2": 7.87, "asymmetry": 0, "Vzz_axis": "along c", "contact_hyperfine_field_T": null}}}, "ground_state": {"method": "r²SCAN", "program": "dft", "energy_above_hull_meV_per_atom": 5, "magnetic_order": "ferromagnetic"}, "notes_on_the_results": {"notes": ["At Sn the calculation gives a contact hyperfine field of −4.6 T, counted as positive along the crystal's net spin moment.", "By Löwdin's projections, Sn's valence shell holds 1.29 s and 3.21 p electrons, of which the p orbital along the axis of Vzz holds 0.99 electrons, and the two across it 1.11 each on average. These counts move charge from anions to cations, so they compare only between sites with like neighbours, and to about 0.03 electron. In our tests an imbalance of under 0.2 electron followed the gradient poorly. In a few test crystals an s electron was worth about +3.6 mm/s of shift, and a p electron −0.4."]}, "run_times": {"this_property": ["r²SCAN single point with electric field gradients, 2 runs (9 atoms, spin-polarised): 2.1 min (1,377 k-points) and 3.4 min (2,662 k-points) on 16 vCPUs (AMD EPYC).", "r²SCAN single point (9 atoms, 672 k-points, spin-polarised): 4.5 min on 4 vCPUs (AMD EPYC).", "Together these used 1.8 vCPU-hours."]}}